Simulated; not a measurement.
{"formula": "Ti4SiN3", "space_group": "P6_3/mmc", "property": "surface energy and work function", "of": {"face": "(1 0 -1 1)", "terminations": ["Ti, with N (out of TiN) at 0.99 Å, Si (out of TiSi) at 1.48 Å, Ti (out of TiSi) at 1.99 Å, Ti at 2.11 Å, Ti at 2.57 Å, N at 2.84 Å, N at 2.99 Å, TiN at 3.56 Å, TiSi at 4.02 Å, N at 4.27 Å, Ti (out of TiSi) at 4.56 Å and Ti at 4.68 Å beneath it as cut", "Si (out of TiSi), with Ti at 0.63 Å, Ti at 1.09 Å, N at 1.35 Å, TiN at 2.07 Å, Si (out of TiSi) at 2.57 Å, N at 2.79 Å, Ti (out of TiSi) at 3.07 Å, Ti at 3.20 Å, Ti (out of TiN) at 3.50 Å, Ti at 3.66 Å, N at 3.92 Å, N at 4.07 Å, N at 4.22 Å and TiN at 4.65 Å beneath it as cut"]}, "method": {"name": "r²SCAN on a slab", "program": "dft", "known_error": "In our r²SCAN tests, work functions were 0.2 eV too low on average and up to 0.7 (37 faces of 16 crystals), and five elements' mean surface energies within 21% of measurement; compounds' are untested."}, "notes": ["The surface stress is rough: in our test on one face of a metal, it went from 0.8 to 1.9 N/m with the mesh and the thickness.", "The cut isn't flat, but goes round some atoms.", "The cut breaks 41.3 Ti–Ti (2.93 to 3.03 Å), 17.7 Ti–N (2.08 to 2.13 Å) and 7.4 Ti–Si (2.66 Å) bonds per nm², for the two new faces together.", "The slab's two sides differ, so its energy and stress are their means, and any pair of numbers is in the order of the terminations.", "The slab is bare and stoichiometric. A learned potential (PET-OMat) chose its cut and starting positions, from which r²SCAN relaxed it, with its middle held. A reconstruction may have been missed, and no other thickness was tried."], "structure": {"cell": {"a": 2.99, "c": 22.506}, "sites": [["Ti", "4e", 0, 0, 0.1604], ["Ti", "4f", "1/3", "2/3", 0.0552], ["Si", "2c", "1/3", "2/3", 0.25], ["N", "2a", 0, 0, 0], ["N", "4f", "1/3", "2/3", 0.6088]], "relaxed_in": "r²SCAN", "starting_structure": "a calculated one from the Open Quantum Materials Database", "slab": {"atoms": 64, "thickness_A": 10.3, "surface_cell": {"a": 2.99, "b": 22.7, "gamma": 86.2}}}, "values": {"mean_surface_energy_J_per_m2": 1.93, "work_function_eV": [3.23, 3.26], "mean_tensile_surface_stress_averaged_over_directions_N_per_m": 3.6, "outer_atoms_move_out_from_slab_middle_A": [{"Ti": -0.21}, {"Si": -0.2}]}, "ground_state": {"method": "r²SCAN", "program": "dft", "energy_above_hull_meV_per_atom": 32, "magnetic_order": "none"}, "run_times": {"this_property": ["The learned potential PET-OMat, first guess at the structure, which DFT may not use (16 atoms): 8 s on 4 vCPUs (Intel Xeon).", "The learned potential PET-OMat, screening and relaxations of candidate slabs, 4 runs: from 35 s (at most 112 atoms, 1 face) to 2.1 min (at most 200 atoms, 4 faces) on 16 vCPUs (AMD EPYC), summing to 5.3 min.", "r²SCAN relaxation in a fixed cell (64 atoms, 26 k-points, cell with vacuum, 6 steps): 6 s on one H100 GPU.", "r²SCAN relaxation in a fixed cell (16 atoms, 169 k-points, cell with vacuum, 4 steps): 22 s on 4 vCPUs (AMD EPYC 9R45).", "r²SCAN relaxation in a fixed cell (64 atoms, 26 k-points, cell with vacuum, 6 steps): 3.1 min on 16 vCPUs (AMD EPYC).", "r²SCAN single point (64 atoms, 57 k-points, cell with vacuum): 4 s on one H100 GPU.", "r²SCAN single point, 4 runs (16 atoms): from 29 s (1,083 k-points) to 2.5 min (1,482 k-points) on 4 vCPUs, summing to 4.9 min.", "r²SCAN single point (64 atoms, 57 k-points, cell with vacuum): 5.8 min on 16 vCPUs (Intel Xeon).", "Together these used 4.2 vCPU-hours and 10 s of an H100.", "These runs were for 3 cuts of its faces together."]}}